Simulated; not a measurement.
{"formula": "K4Re2OCl10", "space_group": "I4/mmm", "property": "band gap", "method": {"name": "HSE06, without phonons or spin–orbit coupling", "program": "dft", "known_error": "In our one test on a magnet of a 4d or 5d metal HSE06's gap was about 2 eV wider than the measured one, and in 44 magnetic insulators of 3d metals it missed by 0.7 eV on average."}, "notes": ["Whether the gap is direct is judged in the zone of the magnetic cell, which is twice as large as the crystal's primitive cell and folds its bands.", "Excitations within a partly filled d shell can absorb light far below this gap.", "Spin–orbit coupling, which is left out, may change this gap.", "The remaining notes are on the crystal's structure and ground state.", "The magnetic orders were compared without spin–orbit coupling, which is strong on Re, and can change which is lowest.", "r²SCAN+rVV10 can choose the wrong magnetic order, or give one to a crystal that really has none."], "caution": "The crystal's structure or ground state is in some doubt; see the notes after the results.", "structure": {"cell": {"a": 6.945, "c": 17.648}, "sites": [["K", "4c", 0, 0.5, 0], ["K", "4d", 0, 0.5, 0.25], ["Re", "4e", 0, 0, 0.1063], ["O", "2a", 0, 0, 0], ["Cl", "4e", 0, 0, 0.2422], ["Cl", "16m", 0.2424, 0.2424, 0.112]], "relaxed_in": "r²SCAN+rVV10", "starting_structure": "a calculated one from the Materials Project"}, "values": {"band_gap_eV": 2.63, "gap_type": "indirect", "least_direct_gap_eV": 2.67, "band_gap_with_spin_orbit_eV": null}, "ground_state": {"method": "r²SCAN+rVV10", "program": "dft", "energy_above_hull_meV_per_atom": 16, "band_gap_eV": 1.51, "band_gap_with_spin_orbit_eV": 1.36, "magnetic_order": "antiferromagnetic"}, "notes_on_the_results": {"notes": ["HSE06 with spin–orbit coupling isn't set up here for magnets. The change that the coupling makes in r²SCAN+rVV10 would leave a gap of 2.47 eV, but what it does to this partly filled shell there needn't hold in HSE06.", "The remaining notes are on the crystal's structure and ground state.", "The ground state's band edges weren't searched for again with spin–orbit coupling, so its gap with that may be too wide."]}, "run_times": {"this_property": ["HSE06 single point with band energies (34 atoms, 8 k-points, bands at 4 k-points, spin-polarised): 55 s on 32 vCPUs (AMD EPYC)."]}}